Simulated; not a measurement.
{"formula": "NaGdP4O12", "space_group": "P2_1/c", "property": "refractive index and optical absorption", "method": {"name": "r²SCAN by independent particles, moved to HSE06's gap, without excitons, local fields, phonons or spin–orbit coupling", "program": "dft", "known_error": "We have no test on magnets, and in our tests on 54 other crystals with direct gaps over 1.2 eV, it missed the refractive index measured below the gap by 3% on average."}, "notes": ["In a magnet one shift for all transitions is crude, and those within an ion's own shell, which colour many such crystals, are missing. r²SCAN misplaces the f levels of Gd, so the transitions from or to them are unreliable.", "The onsets share the error of HSE06's gap. In our tests on 19 crystals other than halides to which it gave over 6 eV, HSE06 missed the measured gap, mostly an edge of absorption, by 0.65 eV on average, and was usually too narrow.", "Coordinates of k are in the reciprocal axes of the conventional cell.", "The remaining notes are on the crystal's structure and ground state.", "The gap in r²SCAN is typically 20 to 30% too narrow, by our tests.", "r²SCAN can choose the wrong magnetic order, or give one to a crystal that really has none."], "caution": "The crystal's structure or ground state is in some doubt; see the notes after the results.", "values": {"refractive_index_at_long_wavelengths": 1.57, "electronic_permittivity": 2.46, "refractive_index_at_589_nm": 1.58, "refractive_index_at_589_nm_by_polarisation": {"along b": 1.57, "along a": 1.57, "perpendicular to the ab plane": 1.6}, "birefringence_at_long_wavelengths": 0.029, "birefringence_at_589_nm": 0.03, "abbe_number": 95, "onset_of_direct_absorption_at_1_per_μm_eV": 7.72, "onset_above_band_gap_eV": 0.05, "onset_of_direct_absorption_at_10_per_μm_eV": 9.58, "direct_absorption_at_589_nm_per_μm": 0, "efficiency_of_an_ideal_solar_cell_0.5_μm_thick_by_direct_absorption_percent": 0.0}, "structure": {"cell": {"a": 7.184, "b": 13.064, "c": 12.1, "beta": 125.83}, "sites": [["Na", "4e", 0.0631, 0.222, 0.0634], ["Gd", "4e", 0.4628, 0.2183, 0.9764], ["P", "4e", 0.0057, 0.602, 0.257], ["P", "4e", 0.1142, 0.615, 0.7361], ["P", "4e", 0.3428, 0.6287, 0.196], ["P", "4e", 0.4293, 0.0905, 0.6993], ["O", "4e", 0.0746, 0.513, 0.7903], ["O", "4e", 0.095, 0.626, 0.1665], ["O", "4e", 0.0954, 0.1475, 0.8979], ["O", "4e", 0.1916, 0.6089, 0.4063], ["O", "4e", 0.203, 0.1663, 0.295], ["O", "4e", 0.2185, 0.6892, 0.8505], ["O", "4e", 0.2969, 0.5805, 0.7083], ["O", "4e", 0.3261, 0.7116, 0.106], ["O", "4e", 0.3437, 0.1623, 0.5831], ["O", "4e", 0.3506, 0.5219, 0.1343], ["O", "4e", 0.3609, 0.1103, 0.7922], ["O", "4e", 0.4757, 0.1328, 0.1547]], "relaxed_in": "r²SCAN", "starting_structure": "a calculated one from the Materials Project"}, "ground_state": {"method": "r²SCAN", "program": "dft", "energy_above_hull_meV_per_atom": 0, "magnetic_order": "ferromagnetic", "kind_of_order_is_decided_in_this_method": false}, "notes_on_the_results": {"notes": ["Every transition is moved up by 2.46 eV, which makes the least direct gap 7.67 eV, as in HSE06. That is also its band gap.", "The transition across r²SCAN's least direct gap, at a point near k = (0.28, 0, −0.31), is weak: its Kane energy 2|p|²/m is 0.88 eV, as a mean over polarisations. Several states lie at each end, and the Kane energy is summed over those at one end. No transition at that point up to 3.0 eV higher has a mean Kane energy of 1 eV.", "The polarisations' onsets lie close together: their spread, from where one reaches 1 per μm to where all do, is 0.04 eV.", "Up to 15 eV, the mean ε₂, smoothed by 0.1 eV, has a peak of 3.4 at 13.1 eV.", "The remaining notes are on the crystal's structure and ground state.", "The magnetic order is undecided, since the lowest states are too close to rank with confidence."]}, "run_times": {"this_property": ["HSE06 single point with band energies (72 atoms, 6 k-points, bands at 7 k-points, spin-polarised): 2.4 min on 32 vCPUs (Intel Xeon).", "r²SCAN single point with independent-particle optics (72 atoms, 54 k-points, 502 bands, k·p interpolation between the k-points, spin-polarised): 9.1 min on 16 vCPUs (Intel Xeon).", "r²SCAN single point with independent-particle optics (72 atoms, 54 k-points, 1 k-point for the optics, 177 empty bands, spin-polarised): 7.9 min on 16 vCPUs (Intel Xeon).", "Together these used 5.8 vCPU-hours."]}}